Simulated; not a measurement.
{"formula": "Ba3In2O6", "space_group": "I4/mmm", "property": "core-level shift in X-ray photoemission", "of": {"line": "O 1s", "reference": "IrO₂, in space group 136"}, "method": {"name": "r²SCAN without spin–orbit coupling, with a core electron taken out of one atom in a supercell of 88 atoms, and the valence electrons relaxed (ΔSCF). Our own script subtracts the reference crystal's result", "program": "VASP 6.6.1, with our DFT code and pydefect 0.10.1 for a charged supercell's images", "known_error": "In our tests on 16 lines of oxides with a gap, 11 shifts were 0.4 to 1.5 eV above the measured ones, by 1.1 on average, and the others, which were Ti's and those of the narrow-gap Bi₂O₂Se, were up to 0.8 below them."}, "notes": ["The hole leaves the supercell charged. The screening part includes a correction of +0.23 eV for its periodic images, with the electrons' permittivity of 4.1 to 4.3 that our DFT code gives in r²SCAN.", "Counted from the valence band's top, as the known error's measurements of such crystals are too, a shift tells as much of that top as of the atom's charge. Counted from the Fermi level, as most spectra are, the line would lie higher by up to that top's real distance from the conduction band. The top is r²SCAN's, whose error differs between kinds of state, so a small shift between two crystals with unlike tops may be the functional's.", "The sites of O are numbered as the structure lists them, and a value without a site is the mean over its atoms.", "A positive shift is a higher binding energy than the reference's. The initial-state part is from the level's depth in the ground state, and the screening part is positive where the hole is screened less well than in the reference. Satellites, vibrations and surfaces are left out.", "The level's depth is from the crystal's own cell, and the screening part from two runs of the supercell with the same settings, with the hole and without. There the hole's atom is a species of its own, and the others may have softer PAW files.", "The reference was calculated at its measured structure.", "The remaining notes are on the crystal's structure and ground state.", "The gap of an oxide of Zn, Cd, In or tetravalent Sn in r²SCAN is often half the real one."], "structure": {"cell": {"a": 4.203, "c": 21.653}, "sites": [["Ba", "2a", 0, 0, 0], ["Ba", "4e", 0, 0, 0.1831], ["In", "4e", 0, 0, 0.3977], ["O", "4e", 0, 0, 0.3016], ["O", "8g", 0, 0.5, 0.084]], "relaxed_in": "r²SCAN", "starting_structure": "a measured one from the Crystallography Open Database"}, "values": {"binding_energy_from_the_valence_band_top_eV": 527.75, "binding_energy_shift_eV": -2.25, "initial_state_part_eV": -3.46, "screening_part_eV": 1.21, "binding_energy_from_the_valence_band_top_by_site_eV": {"O1": 527.6, "O2": 527.83}, "binding_energy_shift_by_site_eV": {"O1": -2.4, "O2": -2.17}, "initial_state_part_by_site_eV": {"O1": -3.57, "O2": -3.41}, "screening_part_by_site_eV": {"O1": 1.17, "O2": 1.23}, "counted_from": "the valence band's top", "reference_counted_from": "the Fermi level"}, "ground_state": {"method": "r²SCAN", "program": "our DFT code", "energy_above_hull_meV_per_atom": 0, "magnetic_order": "none"}, "run_times": {"this_property": ["Our DFT code, r²SCAN DFPT permittivity and Born charges with their ground state (11 atoms, 100 k-points, further k-points of its own for the field's response): 11 s on 16 vCPUs (AMD EPYC).", "pydefect, image-charge correction: 2 s on 4 vCPUs (AMD EPYC).", "Its runs, timed or not, include those on its reference."]}}